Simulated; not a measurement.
{"formula": "Ba2GeTe2S2", "space_group": "P2_1/m", "property": "Bader charges", "method": {"name": "r²SCAN+rVV10, with Bader's analysis of the density", "program": "our DFT code", "known_error": "In our tests on over 100 crystals, our DFT code's and VASP's mean charges of an element differed by 0.01 e in the median, and by about 0.3 e at most, in perchlorates, where our DFT code's match a calculation with all the electrons."}, "notes": ["A Bader charge is not an oxidation state: in a salt it's usually smaller, and in an alloy it also counts how the atoms share the space.", "Our own script averages the atoms' charges, and gives any maximum of the density on a bond between two like atoms of a non-metal or metalloid to those atoms.", "The values leave out spin–orbit coupling.", "The remaining notes are on the crystal's structure and ground state.", "Without spin–orbit coupling, a narrow gap in r²SCAN+rVV10 of a compound of Sb, Te, Hg or Tl can be too wide as well as too narrow.", "With spin–orbit coupling a gap in r²SCAN+rVV10 is usually too narrow, so it needn't be nearer the real one than the gap without."], "values": {"mean_charges_e": {"Ba": 1.47, "Ge": 0.9, "Te": -0.82, "S": -1.1}, "mean_basin_volumes_Å3": {"Ba": 27.4, "Ge": 15.7, "Te": 46.4, "S": 29.8}}, "structure": {"cell": {"a": 7.319, "b": 7.034, "c": 9.111, "beta": 108.2}, "sites": [["Ba", "2e", 0.2117, 0.25, 0.0529], ["Ba", "2e", 0.2097, 0.25, 0.5521], ["Ge", "2e", 0.7841, 0.25, 0.1963], ["Te", "2e", 0.6121, 0.25, 0.4032], ["Te", "2e", 0.6139, 0.25, 0.9036], ["S", "4f", 0.0144, 0.504, 0.7519]], "relaxed_in": "r²SCAN+rVV10", "starting_structure": "a calculated one from the Open Quantum Materials Database"}, "ground_state": {"method": "r²SCAN+rVV10", "program": "our DFT code", "energy_above_hull_meV_per_atom": 0, "magnetic_order": "none"}, "run_times": {"this_property": ["Our DFT code, r²SCAN+rVV10 single point with Bader charges (14 atoms, 90 k-points): 14 s on 16 vCPUs (AMD EPYC)."]}}